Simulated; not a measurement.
{"formula": "PbTeO3", "space_group": "P4_1", "property": "elastic stiffness", "method": {"name": "r²SCAN, from the stresses under strains of about 1% with the atoms relaxed, at 0 K", "program": "dft", "known_error": "In our tests of r²SCAN on semiconductors and insulators without moments, the bulk modulus was typically 6% from the measured one (167 crystals), and the shear modulus 4%, mostly too high (57)."}, "notes": ["The constants are the independent ones, in Voigt's notation, with x along a and y in the plane of a and b.", "The first three moduli are a polycrystal's, as Hill's means of Reuss's and Voigt's bounds, and they give the sound speeds and the Debye temperature. The hydrostatic bulk modulus is a single crystal's, in the limit of zero pressure. The minimum conductivity is Cahill's estimate of what vibrations alone would carry in the same solid fully disordered, at high temperature, and isn't the crystal's.", "An elastically stable crystal can still have unstable vibrations.", "The values leave out spin–orbit coupling.", "The remaining notes are on the crystal's structure and ground state.", "The gap in r²SCAN is typically 20 to 30% too narrow, by our tests.", "With spin–orbit coupling a gap in r²SCAN is usually too narrow, so it needn't be nearer the real one than the gap without."], "structure": {"cell": {"a": 5.363, "c": 11.998}, "sites": [["Pb", "4a", 0.2442, 0.2441, 0], ["Te", "4a", 0.2497, 0.2562, 0.4913], ["O", "4a", 0.018, 0.6143, 0.3387], ["O", "4a", 0.0634, 0.8801, 0.9521], ["O", "4a", 0.1215, 0.4773, 0.5976]], "relaxed_in": "r²SCAN", "starting_structure": "a calculated one from the Materials Project"}, "values": {"bulk_modulus_GPa": 35.8, "shear_modulus_GPa": 21.0, "young_modulus_GPa": 52.6, "poisson_ratio": 0.25, "elastically_stable": true, "elastic_constants_GPa": {"C11": 53.5, "C12": 34.6, "C13": 19.6, "C33": 67.4, "C44": 25.7, "C66": 34.8, "C16": -7.1}, "density_g_per_cm3": 7.37, "hydrostatic_bulk_modulus_GPa": 35.8, "bulk_modulus_bounds_GPa": [35.8, 35.8], "shear_modulus_bounds_GPa": [18.0, 23.9], "universal_anisotropy_index": 1.7, "bulk_over_shear_modulus": 1.71, "young_moduli_along_x_y_z_GPa": [26.5, 26.5, 58.7], "linear_compressibilities_along_x_y_z_per_TPa": [9.25, 9.25, 9.46], "longitudinal_sound_speed_km_per_s": 2.94, "transverse_sound_speed_km_per_s": 1.69, "mean_sound_speed_km_per_s": 1.87, "debye_temperature_K": 216, "minimum_lattice_thermal_conductivity_W_per_m_K": 0.53}, "measured": ["Measured on PbTeO3 (tetragonal): density 7.54 g/cm³ (calculated from X-ray cell).", "Measured on PbTeO3 (plumbotellurite, α, orthorhombic): density 7.2 g/cm³.", "Measured on PbTeO3 (matthiasweilite, triclinic, P-1): density 7.314 g/cm³ (X-ray density)."], "ground_state": {"method": "r²SCAN", "program": "dft", "energy_above_hull_meV_per_atom": 0, "magnetic_order": "none"}, "run_times": {"this_property": ["r²SCAN relaxation in a fixed cell for the elastic constants, 3 runs (20 atoms, 64 k-points): from 57 s (3 steps) to 1.8 min (6 steps) on 4 vCPUs (Intel Xeon), summing to 4.2 min.", "r²SCAN relaxation in a fixed cell for the elastic constants (20 atoms, 64 k-points, 6 steps): 47 s on 16 vCPUs (AMD EPYC).", "r²SCAN relaxation in a fixed cell for the elastic constants (20 atoms, 64 k-points, 7 steps): 6 s on one H100 GPU.", "Together these used 29 vCPU-minutes and 6 s of an H100."]}}